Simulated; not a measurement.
{"formula": "BaCuAgGe2", "space_group": "I-4m2", "property": "plasma frequency and Fermi velocity", "method": {"name": "r²SCAN", "program": "The DFT code and BoltzTraP2 26.3.1", "known_error": "In our tests on 28 metals, its plasma frequencies missed the measured ones by 13% in the median and were mostly too high, most of all in the magnets Fe and FeSn, at 1.7 and 2.6 times the measured."}, "notes": ["BoltzTraP2 interpolated the bands from 180 irreducible k-points. The sums over the Fermi surface are at 300 K, without spin–orbit coupling. The plasma frequency is Drude's, unscreened. All electrons are taken to have one mean free path λ, which isn't calculated. Correlations that make electrons heavier are left out."], "values": {"plasma_frequency_eV": 5.31, "rms_fermi_velocity_1e5_m_per_s": 8.01, "resistivity_times_mean_free_path_1e-16_ohm_m2": 14.3, "lowest_plasma_frequency_eV": 4.78, "highest_plasma_frequency_eV": 6.25, "resistivity_times_mean_free_path_along_best_axis_1e-16_ohm_m2": 11.4, "resistivity_times_mean_free_path_along_worst_axis_1e-16_ohm_m2": 16.5}, "structure": {"cell": {"a": 4.529, "c": 10.507}, "sites": [["Ba", "2a", 0, 0, 0], ["Cu", "2c", 0, 0.5, 0.25], ["Ag", "2d", 0, 0.5, 0.75], ["Ge", "4e", 0, 0, 0.3761]], "relaxed_in": "r²SCAN", "starting_structure": "a calculated one from the Alexandria database"}, "ground_state": {"method": "r²SCAN", "program": "dft", "energy_above_hull_meV_per_atom": 64, "magnetic_order": "none"}, "notes_on_the_results": {"notes": ["The plasma frequency is 4.78 eV in the ab plane and 6.25 along c, with a root mean square of 5.31. On their own k-mesh, these sums have 0.36 states per eV and atom at the Fermi level.", "The resistivity times λ is 16.5 × 10⁻¹⁶ Ω m² in the ab plane and 11.4 along c, with a harmonic mean of 14.3."]}, "run_times": {"this_property": ["r²SCAN single point with band energies, 3 runs (5 atoms, 400 k-points): from 15 s (bands at 84 k-points) to 42 s (bands at 320 k-points) on 4 vCPUs (AMD EPYC), summing to 81 s.", "BoltzTraP2, band interpolation and Boltzmann transport, 2 runs (5 atoms, 3 bands): 11 s (84 irreducible k-points) and 11 s (180 irreducible k-points) on 4 vCPUs (AMD EPYC).", "Together these used 6.9 vCPU-minutes."]}}